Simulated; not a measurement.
{"formula": "ZnMo2O4", "space_group": "Fd-3m", "property": "phonon spectrum", "method": {"name": "harmonic phonons by finite displacements in r²SCAN+U", "program": "The DFT code for the forces and phonopy 4.13 for the dynamical matrices, with our own scripts for the force constants, their interpolation and the sums", "known_error": "In our tests of r²SCAN on magnetic insulators, mostly with a U, the highest optical frequency at Γ, without any longitudinal shift, was typically 1% from the measured one and at worst 35% (17 crystals), and the entropy, which lacks the spins' part, up to 22% too low (4). Those tests had phonopy's usual interpolation, and not this one, which hasn't been tested against measurement. It's least sure for the softest sound waves, which it can make too stiff or too soft, and so for the displacements, above all in layers, chains or molecules."}, "notes": ["The force constants are from frozen waves at 4 distinct wavevectors, on a superlattice that is at least 12 Å across.", "Its magnetic state has less symmetry than its space group, as has any distortion that comes with it, which can split modes, and where it makes two kinds of one named point, the softer is listed.", "The LO–TO splitting is from Born charges and ε∞ found by perturbation theory with PBEsol+U, on the crystal as relaxed in PBEsol+U, with a U of 4.38 eV on Mo, so the longitudinal modes and the highest frequency are less sure than the rest.", "The optical frequencies at Γ are without the shift of the longitudinal modes.", "The sums over the modes are given whether or not the crystal survives to each temperature, and leave out anharmonicity, thermal expansion and the spins' part.", "An instability between the calculated wavevectors could be missed, as could a weak one to a uniform strain.", "The Debye temperature is that of a Debye spectrum with the same mean frequency, and can lie far from the usual one, which rests on the sound waves.", "The remaining notes are on the crystal's structure and ground state.", "The gap in r²SCAN+U may be too narrow, but a U on Mo or W can also open a gap in a crystal that is really a metal.", "r²SCAN+U can choose the wrong magnetic order, or give one to a crystal that really has none."], "caution": "The crystal's structure or ground state is in some doubt; see the notes after the results.", "structure": {"origin_choice": 2, "cell": {"a": 8.763}, "sites": [["Zn", "8a", 0.125, 0.125, 0.125], ["Mo", "16d", 0.5, 0.5, 0.5], ["O", "32e", 0.2558, 0.2558, 0.2558]], "relaxed_in": "r²SCAN+U (U = 2.7 eV on Mo)", "starting_structure": "a calculated one from the Materials Project"}, "values": {"has_imaginary_modes": false, "highest_frequency_cm-1": 650, "optical_frequencies_at_gamma_cm-1": [114, 151, 151, 151, 158, 158, 175, 175, 181, 203, 230, 245, 270, 270, 283, 412, 415, 418, 419, 419, 419, 427, 427, 432, 437, 440, 441, 441, 477, 477, 483, 546, 546, 551, 556, 559, 559, 592, 624], "highest_longitudinal_frequency_at_gamma_cm-1": 632, "frequencies_at_zone_boundary_cm-1": {"X": [79, 86, 94, 124, 131, 137, 142, 157, 175, 186, 192, 202, 204, 213, 232, 240, 246, 269, 397, 403, 403, 405, 410, 421, 430, 431, 446, 449, 450, 451, 490, 500, 514, 522, 524, 525, 546, 561, 570, 571, 617, 624], "L": [80, 80, 105, 107, 119, 140, 144, 152, 171, 175, 184, 188, 207, 220, 226, 236, 262, 281, 388, 397, 404, 407, 409, 429, 431, 436, 440, 451, 456, 457, 492, 499, 501, 507, 540, 544, 545, 546, 567, 590, 595, 650]}, "dispersion_cm-1": {"(ζ, 0, 0)": {"ζ = 0": [0, 0, 0, 114, 151, 151, 151, 158, 162, 175, 175, 181, 203, 230, 245, 270, 274, 283, 412, 415, 418, 419, 419, 420, 427, 427, 432, 437, 439, 441, 475, 477, 483, 505, 546, 551, 552, 556, 559, 592, 624, 632], "ζ = 1/2*": [50, 51, 111, 114, 136, 139, 143, 161, 163, 165, 179, 182, 205, 238, 240, 258, 260, 276, 404, 405, 406, 408, 411, 429, 434, 436, 437, 442, 444, 446, 489, 493, 496, 500, 539, 547, 549, 558, 560, 593, 601, 640], "ζ = 1": [79, 86, 94, 124, 131, 137, 142, 157, 175, 186, 192, 202, 204, 213, 232, 240, 246, 269, 397, 403, 403, 405, 410, 421, 430, 431, 446, 449, 450, 451, 490, 500, 514, 522, 524, 525, 546, 561, 570, 571, 617, 624]}, "(ζ, ζ, 0)": {"ζ = 0": [0, 0, 0, 114, 151, 151, 151, 158, 162, 175, 175, 181, 203, 230, 245, 270, 274, 283, 412, 415, 418, 419, 419, 420, 427, 427, 432, 437, 439, 441, 475, 477, 483, 505, 546, 551, 552, 556, 559, 592, 624, 632], "ζ = 1/2*": [69, 81, 116, 116, 135, 136, 146, 149, 159, 161, 176, 201, 203, 234, 241, 248, 249, 267, 388, 403, 406, 410, 420, 424, 429, 436, 440, 444, 452, 457, 489, 499, 506, 510, 529, 541, 547, 551, 563, 592, 599, 644], "ζ = 1": [80, 82, 114, 123, 134, 140, 140, 161, 184, 188, 188, 198, 198, 226, 226, 227, 233, 235, 396, 396, 406, 410, 419, 419, 433, 434, 443, 443, 454, 462, 499, 499, 505, 516, 521, 527, 542, 568, 578, 578, 617, 617]}, "(ζ, ζ, ζ)": {"ζ = 0": [0, 0, 0, 114, 151, 151, 151, 158, 161, 175, 175, 181, 203, 230, 246, 270, 273, 283, 412, 415, 418, 419, 419, 420, 427, 427, 432, 437, 440, 441, 476, 477, 483, 507, 546, 548, 555, 556, 559, 592, 624, 630], "ζ = 1/4*": [46, 47, 95, 117, 138, 141, 146, 154, 163, 169, 173, 180, 215, 231, 239, 253, 266, 281, 398, 402, 408, 413, 416, 429, 430, 434, 437, 441, 445, 447, 484, 490, 495, 505, 543, 546, 551, 552, 561, 590, 607, 643], "ζ = 1/2": [80, 80, 105, 107, 119, 140, 144, 152, 171, 175, 184, 188, 207, 220, 226, 236, 262, 281, 388, 397, 404, 407, 409, 429, 431, 436, 440, 451, 456, 457, 492, 499, 501, 507, 540, 544, 545, 546, 567, 590, 595, 650]}}, "density_of_states": {"bin_width_cm-1": 40, "percent_of_modes": [0, 3, 6, 11, 8, 9, 6, 0, 0, 3, 19, 7, 9, 10, 5, 3, 1]}, "mean_frequency_cm-1": 351, "mean_frequency_by_element_cm-1": {"Zn": 182, "Mo": 220, "O": 459}, "debye_temperature_of_the_mean_frequency_K": 674, "widest_gap_cm-1": 103, "branch_groups": [{"branches": 18, "range_cm-1": [0, 283], "kinetic_energy_percent": {"Mo": 56, "Zn": 32, "O": 12}}, {"branches": 12, "range_cm-1": [386, 465], "kinetic_energy_percent": {"O": 90, "Mo": 10}}, {"branches": 12, "range_cm-1": [475, 650], "kinetic_energy_percent": {"O": 93}}], "zero_point_energy_meV_per_atom": 65.3, "vibrational_free_energy_meV_per_atom": {"50 K": 65, "100 K": 64, "200 K": 55, "298 K": 39, "600 K": -46, "1000 K": -214}, "vibrational_entropy_J_per_K_mol_atoms": {"50 K": 1.1, "100 K": 4.4, "200 K": 12.1, "298 K": 19.0, "600 K": 34.0, "1000 K": 46.2}, "isochoric_heat_capacity_J_per_K_mol_atoms": {"50 K": 2.6, "100 K": 7.4, "200 K": 15.0, "298 K": 19.2, "600 K": 23.2, "1000 K": 24.3}, "isochoric_specific_heat_at_298_K_J_per_g_K": 0.419, "mean_on_site_force_constant_N_per_m": {"Zn": 151, "Mo": 360, "O": 212}, "rms_displacement_along_one_axis_at_298_K_Å": {"Zn": 0.077, "Mo": 0.065, "O": 0.077}, "rms_displacement_along_one_axis_at_0_K_Å": {"Zn": 0.041, "Mo": 0.033, "O": 0.052}}, "ground_state": {"method": "r²SCAN+U", "program": "dft", "energy_above_hull_meV_per_atom": 0, "magnetic_order": "antiferromagnetic"}, "notes_on_the_results": {"notes": ["For the interpolation, each force constant, apart from the dipoles' part, which is summed by Ewald's method, is shared among its pair's periodic images, with weights that fall as the seventh power of their distance, and the shares are then adjusted to meet Born and Huang's conditions of rotational invariance and zero stress. That leaves the modes at the superlattice's own wavevectors as they were calculated.", "The zone's boundary is listed only where a wave doubles the cell. The softest mode there has 57% of its kinetic energy on Mo, 26% on Zn and 17% on O, and moves the atoms mostly across the wavevector. Zn moves furthest.", "The forces are those of its calculated antiferromagnetic order at 0 K.", "The dispersion's lines are in the reciprocal axes of the conventional cell, and run from Γ up to the wave that doubles the primitive cell. A point with * is interpolated, which is least sure for the lowest branches, and can make a real mode imaginary, or an imaginary one real. At ζ = 0 the longitudinal modes have their shift for that direction. The moments make some equivalent directions unlike. Each line is only one of those, and its indices don't say which.", "The remaining notes are on the crystal's structure and ground state.", "The crystal's relaxation began in space group R-3m with 14 atoms in the primitive cell, and ended within 0.03 Å of the higher symmetry of space group Fd-3m.", "In its magnetic order, a distortion strains the crystal by up to 0.9% and shifts atoms by up to 0.04 Å, which is averaged out in the structure that is given.", "A U works against bonds between atoms of Mo or W, and favours moments in their place. In this crystal, atoms of Mo or W have moments, and their polyhedra share edges or faces. Not all such neighbours really bond. But if these do, their moments, their couplings and the gap may be false, and a form with shorter bonds may be more stable. An oxide may also seem much more stable than it is: of 36 with such moments, the U lowered the energy above the hull in 28, and by over 100 meV per atom in 11."]}, "run_times": {"this_property": ["r²SCAN+U single point (28 atoms, 64 k-points, spin-polarised): 45 s on 4 vCPUs (AMD EPYC).", "r²SCAN+U single point, 50 runs (spin-polarised): from 19 s (28 atoms, 64 k-points) to 74 s (56 atoms, 32 k-points) on 16 vCPUs (AMD EPYC), summing to 37 min.", "PBEsol+U single point, 2 runs (28 atoms, spin-polarised): 20 s (36 k-points) and 29 s (108 k-points) on 4 vCPUs (AMD EPYC).", "PBEsol+U relaxation (28 atoms, 36 k-points, spin-polarised, 8 steps): 33 s on 16 vCPUs (AMD EPYC).", "PBEsol+U single point with band energies, 2 runs (28 atoms, 108 k-points, spin-polarised): 20 s (bands at 12 k-points) and 32 s (bands at 42 k-points) on 16 vCPUs (AMD EPYC).", "PBEsol+U DFPT permittivity and Born charges with their ground state (28 atoms, 75 k-points, 144-point k-mesh for the field's response in a reduced basis, spin-polarised): 4.5 min on 16 vCPUs (AMD EPYC).", "phonopy, phonon spectrum and thermal properties from given force constants (14 atoms): 12 s on 4 vCPUs (Intel Xeon).", "phonopy, phonon spectrum and thermal properties from given force constants (14 atoms): 34 s on 1 vCPU (Intel Xeon).", "phonopy, phonon density of states from given force constants (14 atoms): 14 s on 1 vCPU (Intel Xeon).", "phonopy, phonon dispersion from given force constants (14 atoms): 1 s on 1 vCPU (Intel Xeon).", "Together these used 11 vCPU-hours."]}}